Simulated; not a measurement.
{"formula": "KP", "space_group": "P2_12_12_1", "property": "surface energy and band edges", "of": {"face": "(0 1 0)", "termination": "K, with P at 1.28 Å and K at 1.79 Å beneath it as cut"}, "method": {"name": "r²SCAN+rVV10 on a slab, with HSE06 for the band edges that are marked so", "program": "dft", "known_error": "In our tests on ten faces, ionisation energies were on average 0.4 eV off in HSE06 and 0.8 in r²SCAN, and up to 1.1 and 1.7 too low (MgO), and seven faces' affinities 0.3 and 0.4 eV off on average, and up to 0.9 and 1.2; the surface energy is untested."}, "notes": ["The band edges are the crystal's own, and leave out the face's states in the gap.", "The cut isn't flat, but goes round some atoms.", "The slab is bare and stoichiometric. A learned potential (PET-OMat) chose its cut and starting positions, from which r²SCAN+rVV10 relaxed it, with its middle held. A reconstruction may have been missed.", "The remaining notes are on the crystal's structure and ground state.", "The gap in r²SCAN+rVV10 is typically 20 to 30% too narrow, by our tests."], "caution": "Some of these results are doubtful; see the notes after them.", "structure": {"cell": {"a": 6.002, "b": 6.465, "c": 11.217}, "sites": [["K", "4a", 0.0995, 0.1185, 0.4146], ["K", "4a", 0.1697, 0.3409, 0.7782], ["P", "4a", 0.0932, 0.5796, 0.5278], ["P", "4a", 0.1705, 0.186, 0.1032]], "relaxed_in": "r²SCAN+rVV10", "starting_structure": "a measured one from the Crystallography Open Database", "slab": {"atoms": 48, "thickness_A": 19.4, "surface_cell": {"a": 6.0, "b": 11.22, "gamma": 90.0}}}, "values": {"surface_energy_J_per_m2": 0.37, "ionisation_energy_eV": 1.91, "electron_affinity_eV": 0.54, "ionisation_energy_hse06_eV": 2.1, "electron_affinity_hse06_eV": 0.29, "gap_at_face_eV": 0.93, "empty_surface_states_below_conduction_bottom_eV": 0.43, "tensile_surface_stress_averaged_over_directions_N_per_m": 0.3, "outer_atoms_move_out_from_slab_middle_A": {"K": -0.05}}, "ground_state": {"method": "r²SCAN+rVV10", "program": "dft", "energy_above_hull_meV_per_atom": 0, "magnetic_order": "none"}, "notes_on_the_results": {"notes": ["The lowest of the face's empty states lies only 0.97 eV under the vacuum level, and so may reach well outside the face.", "The cut breaks 11.9 K–P (3.24 to 3.55 Å) bonds per nm², besides 3.0 K–P (3.76 Å) contacts, for the two new faces together.", "The remaining notes are on the crystal's structure and ground state.", "Only estimates put some other structures of this formula higher, so one may still be lower. They rest partly on stored DFT results in the DFT code's r²SCAN, shifted by a fit to the scale of the DFT code's r²SCAN+rVV10, and partly on a structure that a learned potential relaxed, and DFT didn't."]}, "run_times": {"this_property": ["The learned potential PET-OMat, first guess at the structure, which DFT may not use (16 atoms): 11 s on 4 vCPUs (AMD EPYC).", "The learned potential PET-OMat, screening and relaxations of candidate slabs, 3 runs (at most 128 atoms): from 69 s (1 face) to 9.1 min (14 faces) on 16 vCPUs (AMD EPYC), summing to 12 min.", "r²SCAN+rVV10 relaxation in a fixed cell, 6 runs (cell with vacuum): from 13 s (16 atoms, 9 k-points, 5 steps) to 49 s (48 atoms, 8 k-points, 5 steps) on 16 vCPUs (AMD EPYC), summing to 3.0 min.", "r²SCAN+rVV10 single point, 10 runs: from 8 s (16 atoms, 25 k-points, cell with vacuum) to 42 s (48 atoms, 15 k-points, cell with vacuum) on 16 vCPUs (AMD EPYC), summing to 3.0 min.", "r²SCAN+rVV10 single point, 2 runs (16 atoms): 13 s (9 k-points, cell with vacuum) and 14 s (75 k-points) on 4 vCPUs (AMD EPYC).", "r²SCAN+rVV10 single point with band energies, 3 runs (cell with vacuum): from 36 s (32 atoms, 25 k-points, bands at 16 k-points) to 53 s (48 atoms, 15 k-points, bands at 14 k-points) on 16 vCPUs (AMD EPYC), summing to 2.4 min.", "r²SCAN+rVV10 single point with band energies, 2 runs (16 atoms, bands at 1 k-point): 11 s (18 k-points) and 15 s (54 k-points) on 4 vCPUs (AMD EPYC).", "HSE06 single point (16 atoms, 54 k-points): 15 s on 32 vCPUs (AMD EPYC).", "HSE06 single point, 3 runs (cell with vacuum): from 20 s (16 atoms, 9 k-points) to 85 s (32 atoms, 6 k-points) on 16 vCPUs (AMD EPYC), summing to 3.0 min.", "Together these used 6.4 vCPU-hours.", "These runs were for 3 cuts of its faces together."]}}